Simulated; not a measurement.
{"formula": "Au7In2Ga2", "space_group": "C2/m", "property": "Mössbauer parameters", "of": {"nucleus": "197Au"}, "method": {"name": "r²SCAN", "program": "dft", "known_error": "Those of linear gold(I) were 11 to 38% too small, and those of square-planar gold(III) up to 1.9 mm/s off, most of all where the measured one is near zero."}, "notes": ["Spin–orbit coupling is left out, which can move the gradients at and beside Au and In. In our tests it moved some heavy elements' by next to nothing, and Bi's in Bi₂Se₃ by over half.", "The line was fitted to shifts from −1.47 to +2.45 mm/s, so one outside that range may be further off."], "structure": {"cell": {"a": 12.432, "b": 8.882, "c": 4.16, "beta": 107.05}, "sites": [["Au", "2a", 0, 0, 0], ["Au", "4i", 0.4145, 0, 0.6596], ["Au", "8j", 0.1697, 0.2198, 0.1697], ["In", "4h", 0, 0.2193, 0.5], ["Ga", "4i", 0.2836, 0, 0.0374]], "relaxed_in": "r²SCAN", "starting_structure": "a calculated one from the Alexandria database"}, "values": {"sites": {"Au1": {"isomer_shift_mm_per_s": null, "quadrupole_splitting_mm_per_s": 1.85, "Vzz_1e21_V_per_m2": 17.1, "asymmetry": 0.35, "Vzz_axis": "at 85° to its shortest bond (to Au)"}, "Au2": {"isomer_shift_mm_per_s": null, "quadrupole_splitting_mm_per_s": 2.25, "Vzz_1e21_V_per_m2": 20.8, "asymmetry": 0.36, "Vzz_axis": "towards a neighbouring Ga"}, "Au3": {"isomer_shift_mm_per_s": null, "quadrupole_splitting_mm_per_s": 1.98, "Vzz_1e21_V_per_m2": 18.6, "asymmetry": 0.2, "Vzz_axis": "at 72° to its shortest bond (to Ga)"}}}, "ground_state": {"method": "r²SCAN", "program": "dft", "energy_above_hull_meV_per_atom": 15, "magnetic_order": "none"}, "notes_on_the_results": {"notes": ["The parameters are for atoms at rest. Velocities are for the γ ray of 77.3 keV. The splitting has the sign of eQVzz, for the ground level's tabulated quadrupole moment Q of +547 mb (Stone, IAEA, INDC(NDS)-0833, 2021). A site's number counts its element's sites in the structure's order.", "At Au1 the isomer shift comes out as +1.46 mm/s.", "At Au2 the isomer shift comes out as +3.15 mm/s.", "At Au3 the isomer shift comes out as +2.31 mm/s.", "By Löwdin's projections in the DFT code, Au1's d orbitals hold 9.67 electrons, and dxy + dx²−y² − (dxz + dyz)/2 − dz² is 0.00, with z along the axis of Vzz; Au2's d orbitals hold 9.64 electrons, and dxy + dx²−y² − (dxz + dyz)/2 − dz² is −0.01, with z along the axis of Vzz; Au3's d orbitals hold 9.67 electrons, and dxy + dx²−y² − (dxz + dyz)/2 − dz² is −0.05, with z along the axis of Vzz. These counts move charge from anions to cations, so they compare only between sites with like neighbours, and to about 0.03 electron. A positive imbalance makes Vzz more positive, but uneven p orbitals, which aren't counted, often outweigh it.", "The isomer shift is against a source in Pt, from the density at the nucleus by a straight line that is fitted to the measured shifts of 12 sites. It misses those by nearly a fifth of their range, so the shift isn't given as a value."]}, "run_times": {"this_property": ["r²SCAN single point with electric field gradients (11 atoms, 960 k-points): 22 s on 16 vCPUs (Intel Xeon).", "r²SCAN single point with electric field gradients on a coarser k-mesh as a check (11 atoms, 432 k-points): 1.9 min on 4 vCPUs (Intel Xeon).", "r²SCAN single point (11 atoms, 448 k-points): 23 s on 16 vCPUs (AMD EPYC).", "Together these used 20 vCPU-minutes."]}}